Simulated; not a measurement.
{"material": "amorphous SiO₂/largely crystalline HfO₂ with an oxide layer of 50% Hg and 50% Sc", "family": "dipole layers between amorphous silica and largely crystalline hafnia", "design": {"dopant": "Sc", "codopant": "Hg", "share": 50}, "added_cations_1e14_per_cm2": {"Hg": 3.63, "Sc": 3.63}, "method": "Learned potentials made this structure. NEP89 quenched the two films, and PET-MAD relaxed them, and then, with every mass set to 25 u, melted the middle of the stack at 5000 K, held it at 3200 K for 4.5 ps, cooled it to 1400 K in 9 ps and then to 100 K, and relaxed it. r²SCAN at 500 eV (PAW, Γ point, dipole correction) then relaxed it for up to 12 steps, towards 0.12 eV/Å. Atoms tagged 0 stayed where the potentials put them, and those tagged 2 moved as one body. The undoped stacks' and crystalline oxides' values were calculated beforehand in the DFT code, with the same PAW files. A threshold shift is the vacuum step of a blank, which is the same stack with a layer of HfO₂, less this stack's.", "check_against_measurements": "This method missed its check: for six elements, differences between mean shifts were 0.32 V off, where 0.25 was allowed and predicting no change gives 0.44. That supports a large change's direction, and not its size. The other quantities are unchecked. No measured shift was compared for Hg. Measured with Sc alone, in other stacks: −0.05 V for a whole film of its oxide, with fixed charge taken out (Adachi et al., ECS Transactions 11(4), 157, 2007).", "limits": "There is no silicon channel, gate metal or fixed charge, and the layer was put at the interface by hand. The potentials have no explicit long-range electrostatics. PET-MAD's energies favour large dipoles more than r²SCAN's do, so it probably exaggerates differences between layers. The slab's free faces can set its gap. The melt's height is fixed by an assumed volume for each oxide, which the added thickness mostly repeats.", "note": "This is one small glass. Its step scatters from glass to glass by 0.6 to 1.2 V, depending on the layer, so only the mean of many is a prediction. A state's shares are as the DFT code divides it among the atoms, and another division would give other shares.", "zero_of_the_shifts": "The blank only adds HfO₂ to HfO₂, which should shift nothing, yet its vacuum step lies 0.26 ± 0.05 V from that of the stack with no layer, for an unknown cause. So the zero of these shifts is unsure by about that much, and those from the blank were mostly more negative than the measured ones.", "r2SCAN": {"vacuum_step_hafnia_less_silica_eV": -0.979, "slab_gap_eV": 2.373, "highest_filled_state_shares": {"O": 0.91, "Si": 0.0, "Hf": 0.03, "Hg": 0.04, "Sc": 0.02}, "lowest_empty_state_shares": {"O": 0.49, "Si": 0.02, "Hf": 0.02, "Hg": 0.42, "Sc": 0.05}, "threshold_shift_V": -0.716, "largest_force_left_eV_per_angstrom": 0.405, "dopants": {"Hg": {"effective_coordination_number": 2.29, "oxygen_bond_angstrom": 2.073, "share_of_its_oxygens_on_Si": 0.3, "share_of_its_oxygens_on_Hf": 0.5}, "Sc": {"effective_coordination_number": 4.3, "oxygen_bond_angstrom": 2.042, "share_of_its_oxygens_on_Si": 0.2, "share_of_its_oxygens_on_Hf": 0.67}}, "Si_O_Si_bridges": 45, "oxygens_on_one_Si": 6, "O_O_bonds": 0}, "structure_from_the_learned_potentials": {"cell_angstrom": [10.5, 10.5, 29.0], "elements": "O O O O O Si Si O O O O O O O Si O O Si O O O Si Si Si Si O O Si O O O Si O Si O O O O O O O Si O O O Si O Si O O Si Si O O Si O Si O O Si Si O O O Si O Si O O Si O Si O O O O Hf Hf O Hf Hf O O O O O O O O Hf O O Hf Hf O Hf O Hf Hf O O O Hf O Hf Hf O Hf O Hf O O O O Hf O Hf Hf O Hf O Hf O Hf O O O O O O O O O O O O O O O Hf Hf Hf O O O Hg O O O Hg O Sc O Sc O Hg O O Sc Hg Sc O", "tags": "000100001100000111100001011101001111100100100110101111101101001110011110211212212211111222212122211111211222112122121222111211122212112221212112111111111111111111", "positions_angstrom": [[8.595, 2.858, 5.206], [7.49, 2.323, 7.517], [4.572, 2.184, 7.801], [4.107, 6.769, 12.011], [8.938, 7.068, 8.458], [7.246, 3.088, 6.108], [4.482, 1.883, 6.212], [7.182, 4.684, 6.39], [7.82, 2.974, 11.592], [5.421, 10.377, 8.84], [0.291, 10.341, 7.871], [3.583, 8.041, 5.754], [9.866, 8.601, 6.165], [5.073, 6.066, 6.319], [10.054, 2.414, 5.809], [9.994, 4.49, 11.521], [1.892, 5.395, 12.02], [4.881, 1.412, 9.183], [3.449, 0.801, 9.785], [5.875, 2.416, 5.528], [7.478, 7.368, 6.356], [3.532, 6.531, 6.359], [8.811, 2.454, 8.439], [4.312, 8.351, 11.915], [6.568, 6.095, 6.893], [8.761, 3.782, 9.304], [1.612, 0.001, 14.468], [0.364, 0.557, 15.428], [2.935, 6.519, 7.879], [3.434, 5.041, 9.956], [10.207, 0.818, 5.471], [3.209, 9.513, 6.342], [4.304, 4.188, 12.298], [10.039, 8.642, 11.6], [0.723, 9.385, 12.369], [1.861, 7.754, 14.157], [9.024, 1.156, 9.362], [2.65, 5.409, 5.545], [6.499, 6.269, 8.514], [5.786, 2.177, 10.254], [4.184, 0.282, 5.967], [2.167, 3.931, 6.086], [0.95, 5.649, 9.562], [8.343, 9.506, 7.983], [10.048, 2.59, 7.419], [7.671, 6.785, 9.513], [8.776, 6.708, 15.609], [9.527, 10.202, 8.881], [7.848, 5.675, 10.682], [0.786, 3.398, 5.382], [3.478, 5.316, 11.586], [1.877, 9.207, 13.495], [9.951, 9.324, 10.143], [3.936, 8.671, 10.365], [0.566, 5.65, 11.149], [2.064, 4.099, 7.72], [3.925, 9.806, 9.255], [7.703, 6.228, 19.929], [1.741, 9.798, 5.747], [8.548, 4.207, 10.847], [8.673, 8.107, 7.189], [3.147, 9.31, 7.944], [10.379, 7.072, 11.494], [5.834, 8.778, 12.317], [7.209, 9.143, 11.534], [3.262, 2.797, 5.681], [2.335, 5.307, 8.791], [7.235, 8.178, 10.218], [5.978, 1.767, 12.993], [6.704, 1.761, 11.565], [7.242, 0.241, 11.265], [0.245, 10.005, 6.281], [3.898, 2.722, 23.727], [5.012, 2.707, 20.088], [4.972, 6.219, 20.121], [1.456, 2.722, 23.787], [8.809, 1.035, 19.675], [2.606, 4.471, 23.362], [9.106, 7.971, 21.773], [0.982, 9.725, 18.446], [0.017, 6.22, 22.263], [9.147, 9.726, 23.723], [10.324, 4.45, 18.105], [10.258, 2.781, 20.108], [10.213, 1.003, 18.312], [5.022, 9.774, 20.109], [4.915, 4.443, 18.178], [9.146, 2.725, 23.726], [6.705, 2.723, 23.78], [2.605, 0.971, 23.361], [6.386, 0.973, 21.962], [7.514, 4.639, 17.989], [7.852, 4.472, 23.354], [3.573, 4.342, 19.68], [1.456, 9.719, 23.786], [0.019, 2.723, 22.257], [9.108, 0.979, 21.769], [1.011, 2.632, 18.35], [3.641, 0.927, 19.632], [7.752, 9.7, 19.793], [3.875, 3.69, 15.205], [2.258, 0.861, 18.067], [2.605, 7.97, 23.363], [10.103, 7.856, 18.044], [1.101, 6.187, 18.181], [5.267, 6.223, 22.253], [6.382, 4.473, 21.963], [7.852, 7.972, 23.355], [7.531, 7.897, 18.046], [6.324, 2.748, 18.313], [3.858, 0.973, 21.775], [2.506, 6.13, 19.662], [6.706, 6.224, 23.779], [3.899, 9.725, 23.733], [8.876, 7.894, 19.688], [3.857, 7.977, 21.776], [3.564, 8.004, 19.637], [7.855, 0.973, 23.353], [1.134, 0.972, 21.971], [0.021, 9.72, 22.256], [10.262, 6.231, 20.107], [8.922, 4.541, 19.597], [6.998, 9.627, 16.29], [5.268, 2.723, 22.254], [6.892, 4.646, 14.017], [5.012, 0.992, 18.106], [7.733, 2.834, 19.814], [1.132, 4.474, 21.976], [1.458, 6.22, 23.794], [3.901, 6.223, 23.73], [10.27, 9.628, 20.107], [6.706, 9.724, 23.781], [4.986, 8.062, 18.217], [2.477, 9.743, 19.968], [9.103, 4.479, 21.771], [3.854, 4.477, 21.773], [9.147, 6.222, 23.734], [7.486, 1.045, 18.115], [1.134, 7.967, 21.974], [6.305, 9.777, 18.335], [5.267, 9.724, 22.257], [6.174, 6.279, 18.445], [5.672, 6.036, 16.413], [6.383, 7.974, 21.964], [1.891, 6.058, 16.382], [3.204, 1.62, 15.694], [0.929, 1.93, 16.129], [0.036, 9.764, 16.409], [9.534, 0.804, 14.527], [0.192, 6.945, 14.912], [2.396, 4.182, 17.943], [7.308, 5.125, 15.777], [8.59, 8.794, 12.34], [8.692, 8.515, 16.478], [6.593, 2.962, 16.191], [8.066, 1.851, 15.384], [2.425, 2.631, 19.901], [3.375, 9.296, 12.853], [5.349, 3.526, 13.795], [5.277, 0.086, 15.273], [3.679, 5.108, 16.465], [2.134, 8.081, 18.153]]}, "structure_after_r2SCAN": {"cell_angstrom": [10.5, 10.5, 29.0], "elements": "O O O O O Si Si O O O O O O O Si O O Si O O O Si Si Si Si O O Si O O O Si O Si O O O O O O O Si O O O Si O Si O O Si Si O O Si O Si O O Si Si O O O Si O Si O O Si O Si O O O O Hf Hf O Hf Hf O O O O O O O O Hf O O Hf Hf O Hf O Hf Hf O O O Hf O Hf Hf O Hf O Hf O O O O Hf O Hf Hf O Hf O Hf O Hf O O O O O O O O O O O O O O O Hf Hf Hf O O O Hg O O O Hg O Sc O Sc O Hg O O Sc Hg Sc O", "tags": "000100001100000111100001011101001111100100100110101111101101001110011110211212212211111222212122211111211222112122121222111211122212112221212112111111111111111111", "positions_angstrom": [[8.595, 2.858, 5.206], [7.49, 2.323, 7.517], [4.572, 2.184, 7.801], [4.102, 6.799, 12.047], [8.938, 7.068, 8.458], [7.246, 3.088, 6.108], [4.482, 1.883, 6.212], [7.182, 4.684, 6.39], [7.796, 2.959, 11.618], [5.429, 10.365, 8.835], [0.291, 10.341, 7.871], [3.583, 8.041, 5.754], [9.866, 8.601, 6.165], [5.073, 6.066, 6.319], [10.054, 2.414, 5.809], [9.988, 4.508, 11.547], [1.9, 5.411, 12.036], [4.875, 1.393, 9.163], [3.459, 0.793, 9.784], [5.875, 2.416, 5.528], [7.478, 7.368, 6.356], [3.532, 6.531, 6.359], [8.811, 2.454, 8.439], [4.295, 8.382, 11.93], [6.568, 6.095, 6.893], [8.753, 3.761, 9.338], [1.68, 0.144, 14.492], [0.316, 0.662, 15.319], [2.935, 6.519, 7.879], [3.434, 5.062, 9.969], [10.207, 0.818, 5.471], [3.209, 9.513, 6.342], [4.311, 4.218, 12.323], [10.074, 8.671, 11.615], [0.708, 9.463, 12.418], [1.904, 7.885, 14.194], [9.018, 1.154, 9.364], [2.65, 5.409, 5.545], [6.499, 6.269, 8.514], [5.796, 2.159, 10.236], [4.184, 0.282, 5.967], [2.167, 3.931, 6.086], [0.949, 5.642, 9.575], [8.343, 9.506, 7.983], [10.048, 2.59, 7.419], [7.678, 6.764, 9.5], [8.76, 6.725, 15.429], [9.527, 10.202, 8.881], [7.848, 5.671, 10.686], [0.786, 3.398, 5.382], [3.483, 5.341, 11.593], [1.903, 9.332, 13.523], [9.959, 9.332, 10.152], [3.951, 8.674, 10.372], [0.573, 5.66, 11.162], [2.064, 4.099, 7.72], [3.93, 9.798, 9.249], [7.572, 6.229, 19.735], [1.741, 9.798, 5.747], [8.548, 4.208, 10.871], [8.673, 8.107, 7.189], [3.147, 9.31, 7.944], [10.43, 7.103, 11.515], [5.844, 8.818, 12.311], [7.233, 9.102, 11.501], [3.262, 2.797, 5.681], [2.335, 5.307, 8.791], [7.224, 8.156, 10.201], [5.914, 1.625, 12.921], [6.742, 1.717, 11.483], [7.287, 0.21, 11.243], [0.245, 10.005, 6.281], [3.775, 2.691, 23.557], [4.904, 2.656, 19.887], [4.846, 6.187, 19.939], [1.333, 2.69, 23.618], [8.687, 1.008, 19.525], [2.482, 4.439, 23.192], [8.983, 7.939, 21.603], [0.863, 9.669, 18.277], [-0.106, 6.189, 22.093], [9.023, 9.694, 23.553], [10.239, 4.442, 17.945], [10.102, 2.79, 19.932], [10.178, 0.937, 18.263], [4.917, 9.777, 19.897], [4.842, 4.42, 18.015], [9.023, 2.694, 23.556], [6.581, 2.691, 23.61], [2.481, 0.939, 23.191], [6.262, 0.942, 21.792], [7.443, 4.641, 17.789], [7.728, 4.441, 23.184], [3.472, 4.274, 19.517], [1.333, 9.688, 23.616], [-0.104, 2.691, 22.087], [8.985, 0.948, 21.6], [0.839, 2.657, 18.184], [3.54, 0.904, 19.473], [7.613, 9.682, 19.627], [3.879, 3.473, 15.158], [2.245, 0.778, 17.751], [2.482, 7.938, 23.193], [10.002, 7.876, 17.849], [0.99, 6.193, 18.031], [5.144, 6.192, 22.083], [6.258, 4.442, 21.793], [7.729, 7.94, 23.185], [7.415, 7.936, 17.824], [6.253, 2.737, 18.129], [3.735, 0.942, 21.606], [2.4, 6.062, 19.468], [6.582, 6.192, 23.609], [3.775, 9.694, 23.563], [8.756, 7.894, 19.528], [3.733, 7.945, 21.606], [3.449, 7.965, 19.479], [7.732, 0.942, 23.183], [1.01, 0.94, 21.802], [-0.103, 9.689, 22.086], [10.139, 6.224, 19.903], [8.814, 4.536, 19.44], [6.788, 9.527, 15.986], [5.144, 2.691, 22.084], [6.956, 4.583, 13.881], [4.903, 0.99, 17.858], [7.607, 2.817, 19.614], [1.008, 4.442, 21.806], [1.335, 6.189, 23.624], [3.778, 6.192, 23.56], [10.15, 9.538, 19.939], [6.583, 9.692, 23.611], [4.88, 8.023, 18.067], [2.35, 9.754, 19.767], [8.98, 4.447, 21.601], [3.731, 4.445, 21.603], [9.023, 6.19, 23.564], [7.403, 0.999, 17.903], [1.01, 7.936, 21.804], [6.169, 9.751, 18.175], [5.144, 9.692, 22.087], [6.056, 6.263, 18.287], [5.551, 5.991, 16.218], [6.26, 7.942, 21.794], [1.818, 5.993, 16.244], [3.241, 1.79, 16.161], [0.634, 2.045, 16.114], [-0.108, 9.832, 16.215], [9.572, 0.954, 14.294], [0.21, 7.0, 14.802], [2.359, 4.06, 17.749], [7.264, 5.207, 15.646], [8.598, 8.779, 12.336], [8.645, 8.497, 16.312], [6.587, 2.982, 15.978], [8.243, 2.108, 15.251], [2.295, 2.552, 19.712], [3.396, 9.387, 12.841], [5.386, 3.52, 13.781], [6.263, 0.178, 14.419], [3.586, 5.057, 16.328], [2.031, 8.035, 18.004]]}, "run_times": ["melt and quench of 2 cells with the learned potential PET-MAD, 64 runs (162 atoms): 2,800 to 8,957 s each on 4 vCPUs (AMD EPYC, Intel Xeon).", "r²SCAN relaxation, 122 runs (162 atoms): 133 to 1,452 s each on 16 vCPUs (AMD EPYC, Intel Xeon).", "HSE06 single point, 2 runs (162 atoms): 422 to 810 s each on 16 vCPUs (AMD EPYC, Intel Xeon)."]}